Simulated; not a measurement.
{"formula": "BaSr2Ca9", "space_group": "P4/mmm", "property": "orbital make-up of the electronic states", "method": {"name": "r²SCAN, with Löwdin's projections of the states", "program": "our DFT code", "known_error": "In our tests on 61 crystals, our DFT code and VASP agreed within 0.05 eV on a centre and 1 point on a share nine times in ten, but another choice of orbitals often changes a share by 10 to 60% of itself, and typically moves a centre by 0.1 eV, or by 0.3 for an early metal's d and 0.7 for a metal's p."}, "notes": ["Our DFT code projects the states on free atoms' orbitals, made orthogonal by Löwdin's method, and our own script averages over energy, so counts and shares are approximate.", "A shell's centre is the mean energy of the middle 80% of its filled states, over all its element's atoms, and its marks are the means around their 10% and 90% points. Its count includes its share of the bonds, so a formally empty shell has one too.", "Energies are from the Fermi level, and states are counted down to −17 eV. A shell may have gaps between its marks, so its centre is a mean and needn't be a level. Weight in a distant band can pull a mark far out, and the centre too.", "Densities of states are of both spins, and are converged to about 5%, except beside narrow peaks and in dips. Those at the Fermi level are averaged over about 0.1 eV, so beside a steep edge they take in its tail.", "The rest of the states lies in shells that aren't named, such as most elements' outer s, or in no orbital, as between the atoms. Most metals' empty p shells aren't projected on, so their neighbours' counts and shares take in part of that weight.", "The empty d shells of Ba, Sr and Ca are projected on for the shares, and not for the counts.", "The d shells of Ba, Sr and Ca are wide enough to take in part of the neighbours' states, so their weight at the Fermi level can be too high.", "These states are calculated without spin–orbit coupling, which would split Ba 5p."], "caution": "The crystal's structure or ground state is in some doubt; see the notes after the results.", "values": {"filled_shells": {"Ba 5p": {"electrons_per_atom": 6.0, "centre_eV": -14.36, "lower_mark_eV": -14.4, "upper_mark_eV": -14.3}}, "states_at_the_fermi_level_per_eV_per_atom": 1.02, "mean_states_per_eV_per_atom_in_ranges_from_the_fermi_level": {"−1.5 to 0 eV": 0.82, "−0.3 to 0 eV": 1.05, "0 to 0.3 eV": 1.15, "0 to 1.5 eV": 1.71}, "shares_at_the_fermi_level_percent": {"Ca 3d": 45, "Sr 4d": 15, "Ba 5d": 10, "the rest": 29}, "states_at_the_fermi_level_per_eV_per_atom_of_its_element": {"Ba 5d": 1.23, "Sr 4d": 0.95, "Ca 3d": 0.62}}, "structure": {"cell": {"a": 5.723, "c": 17.263}, "sites": [["Ba", "1a", 0, 0, 0], ["Sr", "2g", 0, 0, 0.3355], ["Ca", "1c", 0.5, 0.5, 0], ["Ca", "2e", 0, 0.5, 0.5], ["Ca", "2h", 0.5, 0.5, 0.3358], ["Ca", "4i", 0, 0.5, 0.1711]], "relaxed_in": "r²SCAN", "starting_structure": "a calculated one from the Alexandria database"}, "ground_state": {"method": "r²SCAN", "program": "our DFT code", "energy_above_hull_meV_per_atom": 28, "magnetic_order": "ferromagnetic", "kind_of_order_is_decided_in_this_method": false}, "notes_on_the_results": {"notes": ["Within 1.5 eV of the Fermi level the density of states, per eV and atom and averaged over about 0.1 eV, is highest (2.08) at +0.65 eV. Within 1.5 eV of the Fermi level it is lowest (0.56) at the lower end of that range.", "The remaining notes are on the crystal's structure and ground state.", "DFT often gives a metal weak moments that the real one lacks, so this one's may not be real."]}, "run_times": {"this_property": ["Our DFT code, r²SCAN single point with density of states, 4 runs (12 atoms, 576-point k-mesh for the density of states, spin-polarised): from 76 s (108 k-points) to 2.6 min (400 k-points) on 16 vCPUs (AMD EPYC), summing to 7.6 min.", "Of these, the runs added for the analysis of the shells (methods run: r²SCAN) used 62 vCPU-minutes.", "Of these, the runs added for the analysis of the Fermi level (methods run: r²SCAN) used 60 vCPU-minutes.", "A calculation may also rest on runs that weren't added for it."]}}